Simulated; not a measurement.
{"material": "amorphous SiO₂/largely crystalline HfO₂ with an oxide layer of 75% Lu and 25% Be", "family": "dipole layers between amorphous silica and largely crystalline hafnia", "design": {"dopant": "Lu", "codopant": "Be", "share": 25}, "added_cations_1e14_per_cm2": {"Be": 1.81, "Lu": 5.44}, "method": "Learned potentials made this structure. NEP89 quenched the two films, and PET-MAD relaxed them, and then, with every mass set to 25 u, melted the middle of the stack at 5000 K, held it at 3200 K for 4.5 ps, cooled it to 1400 K in 9 ps and then to 100 K, and relaxed it. r²SCAN at 500 eV (PAW, Γ point, dipole correction) then relaxed it for up to 12 steps, towards 0.12 eV/Å. Atoms tagged 0 stayed where the potentials put them, and those tagged 2 moved as one body. The undoped stacks' and crystalline oxides' values were calculated beforehand in the DFT code, with the same PAW files. A threshold shift is the vacuum step of a blank, which is the same stack with a layer of HfO₂, less this stack's.", "check_against_measurements": "This method missed its check: for six elements, differences between mean shifts were 0.32 V off, where 0.25 was allowed and predicting no change gives 0.44. That supports a large change's direction, and not its size. The other quantities are unchecked. No measured shift was compared for Be. No measured shift was compared for Lu.", "limits": "There is no silicon channel, gate metal or fixed charge, and the layer was put at the interface by hand. The potentials have no explicit long-range electrostatics. PET-MAD's energies favour large dipoles more than r²SCAN's do, so it probably exaggerates differences between layers. The slab's free faces can set its gap. The melt's height is fixed by an assumed volume for each oxide, which the added thickness mostly repeats.", "note": "This is one small glass. Its step scatters from glass to glass by 0.6 to 1.2 V, depending on the layer, so only the mean of many is a prediction. A state's shares are as the DFT code divides it among the atoms, and another division would give other shares.", "zero_of_the_shifts": "The blank only adds HfO₂ to HfO₂, which should shift nothing, yet its vacuum step lies 0.26 ± 0.05 V from that of the stack with no layer, for an unknown cause. So the zero of these shifts is unsure by about that much, and those from the blank were mostly more negative than the measured ones. This layer's mean shift is negative from the blank and positive from the stack with no layer, so the calculation doesn't show which way it moves a threshold.", "threshold_shift_of_all_cells_V": {"mean": -0.246, "standard_error": 0.077, "cells": 128, "mean_from_the_stack_with_no_layer": 0.019}, "r2SCAN": {"vacuum_step_hafnia_less_silica_eV": -0.964, "slab_gap_eV": 4.476, "highest_filled_state_shares": {"Si": 0.01, "O": 0.93, "Hf": 0.02, "Lu": 0.04, "Be": 0.0}, "lowest_empty_state_shares": {"Si": 0.0, "O": 0.4, "Hf": 0.59, "Lu": 0.01, "Be": 0.0}, "threshold_shift_V": -0.284, "largest_force_left_eV_per_angstrom": 0.101, "dopants": {"Be": {"effective_coordination_number": 3.43, "oxygen_bond_angstrom": 1.612, "share_of_its_oxygens_on_Si": 0.83, "share_of_its_oxygens_on_Hf": 0.17}, "Lu": {"effective_coordination_number": 5.73, "oxygen_bond_angstrom": 2.239, "share_of_its_oxygens_on_Si": 0.37, "share_of_its_oxygens_on_Hf": 0.78}}, "Si_O_Si_bridges": 41, "oxygens_on_one_Si": 14, "O_O_bonds": 0}, "structure_from_the_learned_potentials": {"cell_angstrom": [10.5, 10.5, 29.0], "elements": "Si O O O O O O Si O Si O O Si O Si Si O O O O O O O Si O Si Si Si O Si O O Si O Si O O O Si Si O O O O O O Si Si O O O O O O Si Si O O O O O Si Si O O O O Si O Si O Si Hf O O Hf O O Hf Hf Hf O O Hf O O Hf O O O O O O Hf Hf O O Hf O O O O O O O O Hf O O Hf O O Hf Hf O O Hf O O O O O O Hf O Hf O O O Hf O O O Hf Hf Hf Hf O O O O O Hf Hf Lu O Lu O Lu Be Lu Be O O O Lu O O O O O O Lu", "tags": "1110101010101110100110010101011000111110100101100001110011010011010000012111122211122211212122121112111211122212212212112221211112122121212122221111111111111111111", "positions_angstrom": [[6.496, 4.152, 11.881], [0.038, 0.35, 10.8], [1.988, 3.985, 16.097], [4.388, 4.452, 6.249], [9.195, 0.92, 16.447], [7.135, 4.186, 6.182], [2.56, 8.79, 14.127], [8.097, 5.47, 6.557], [7.551, 3.676, 13.039], [2.338, 1.19, 5.993], [6.205, 1.383, 9.98], [5.652, 2.505, 7.626], [5.757, 7.603, 9.769], [7.126, 6.748, 9.913], [8.993, 2.341, 15.682], [0.326, 8.301, 8.618], [7.39, 9.893, 12.439], [5.387, 7.601, 8.227], [7.51, 8.94, 7.16], [5.262, 3.086, 11.646], [5.289, 8.33, 12.726], [2.685, 3.723, 7.961], [7.8, 0.941, 7.75], [2.723, 7.203, 14.436], [9.202, 10.196, 5.605], [4.84, 1.741, 10.82], [0.176, 9.542, 5.936], [8.268, 6.928, 15.038], [9.549, 5.746, 5.856], [0.51, 1.873, 11.194], [8.11, 7.614, 13.594], [5.148, 8.707, 5.965], [6.307, 1.23, 8.398], [0.181, 9.492, 7.55], [10.402, 9.266, 10.687], [5.866, 5.572, 12.409], [9.462, 8.578, 9.512], [4.563, 6.943, 10.663], [7.32, 5.274, 9.271], [5.132, 10.328, 6.221], [9.82, 2.655, 14.299], [1.743, 5.409, 6.021], [5.978, 4.854, 8.463], [3.526, 6.469, 13.189], [0.517, 6.892, 7.828], [3.586, 1.908, 9.782], [4.797, 6.801, 12.267], [0.481, 6.482, 6.254], [0.49, 7.967, 5.468], [2.345, 2.781, 5.536], [3.814, 0.568, 5.676], [6.01, 9.102, 10.324], [1.281, 8.639, 9.925], [9.724, 2.719, 11.642], [2.765, 4.144, 6.391], [6.256, 7.944, 6.896], [7.404, 4.282, 10.538], [4.264, 8.982, 17.93], [8.501, 5.274, 8.133], [1.613, 1.858, 12.389], [6.557, 0.323, 5.558], [7.849, 10.387, 6.489], [5.912, 9.586, 11.86], [9.858, 8.683, 12.069], [1.267, 0.123, 5.364], [1.068, 2.49, 9.755], [5.297, 0.058, 7.847], [2.272, 2.344, 8.706], [1.971, 1.234, 7.577], [5.749, 4.013, 7.072], [7.004, 6.656, 6.277], [8.669, 9.071, 13.103], [9.934, 2.217, 23.201], [9.517, 7.49, 15.932], [7.048, 4.016, 19.989], [8.25, 4.058, 18.296], [9.781, 0.671, 19.493], [3.536, 3.966, 23.628], [2.093, 7.465, 22.106], [4.684, 5.714, 23.194], [0.319, 5.77, 19.536], [4.437, 7.361, 19.753], [6.979, 7.424, 19.891], [9.932, 5.717, 23.21], [5.934, 5.715, 21.609], [5.976, 0.464, 23.575], [0.632, 2.165, 19.583], [7.19, 2.23, 18.049], [8.784, 7.468, 23.636], [1.814, 7.513, 19.912], [8.787, 0.473, 23.636], [1.787, 0.382, 19.979], [8.785, 3.965, 23.631], [4.683, 9.212, 23.2], [0.462, 9.254, 19.448], [0.683, 9.21, 21.624], [7.054, 0.472, 20.003], [2.843, 3.906, 17.982], [4.474, 3.905, 19.655], [0.727, 3.968, 23.574], [5.768, 4.504, 15.129], [9.302, 9.902, 14.285], [4.466, 0.259, 15.786], [3.211, 9.213, 21.812], [1.336, 6.483, 14.725], [8.431, 5.309, 14.991], [3.016, 7.469, 18.234], [8.463, 2.218, 21.812], [0.727, 0.467, 23.574], [7.349, 7.467, 22.102], [9.411, 5.714, 17.981], [3.536, 7.465, 23.627], [9.934, 9.216, 23.211], [5.549, 5.653, 19.573], [8.462, 9.219, 21.825], [3.208, 5.715, 21.811], [8.206, 0.384, 18.266], [0.69, 2.216, 21.619], [1.543, 5.848, 17.902], [1.658, 9.104, 17.731], [0.682, 5.72, 21.622], [3.214, 2.214, 21.818], [5.977, 3.972, 23.575], [5.647, 2.249, 19.481], [3.536, 0.463, 23.631], [5.603, 9.174, 19.483], [9.78, 3.794, 19.575], [1.801, 4.03, 19.861], [6.953, 9.35, 17.993], [7.35, 0.468, 22.108], [1.667, 0.653, 15.27], [8.461, 5.718, 21.821], [5.976, 7.461, 23.57], [5.417, 6.054, 16.223], [7.347, 3.968, 22.102], [3.303, 0.164, 14.248], [4.682, 2.215, 23.207], [6.73, 5.495, 17.86], [5.936, 2.221, 21.624], [3.702, 2.172, 14.177], [0.726, 7.467, 23.584], [5.937, 9.211, 21.617], [2.098, 3.965, 22.102], [2.099, 0.464, 22.103], [0.219, 5.409, 16.134], [6.93, 7.301, 15.922], [3.228, 0.389, 17.727], [9.556, 9.318, 17.872], [5.267, 2.345, 15.596], [7.322, 4.16, 14.606], [0.029, 9.619, 15.901], [9.02, 2.983, 12.908], [1.811, 2.123, 18.004], [3.721, 7.079, 15.763], [7.44, 2.658, 15.341], [8.274, 7.565, 18.093], [4.393, 2.553, 17.504], [4.848, 0.406, 11.931], [9.815, 7.538, 19.702], [4.582, 0.556, 19.402], [4.173, 5.678, 17.841], [9.529, 3.437, 16.769], [1.614, 2.656, 14.386]]}, "structure_after_r2SCAN": {"cell_angstrom": [10.5, 10.5, 29.0], "elements": "Si O O O O O O Si O Si O O Si O Si Si O O O O O O O Si O Si Si Si O Si O O Si O Si O O O Si Si O O O O O O Si Si O O O O O O Si Si O O O O O Si Si O O O O Si O Si O Si Hf O O Hf O O Hf Hf Hf O O Hf O O Hf O O O O O O Hf Hf O O Hf O O O O O O O O Hf O O Hf O O Hf Hf O O Hf O O O O O O Hf O Hf O O O Hf O O O Hf Hf Hf Hf O O O O O Hf Hf Lu O Lu O Lu Be Lu Be O O O Lu O O O O O O Lu", "tags": "1110101010101110100110010101011000111110100101100001110011010011010000012111122211122211212122121112111211122212212212112221211112122121212122221111111111111111111", "positions_angstrom": [[6.423, 4.202, 11.839], [-0.213, 0.361, 10.708], [1.614, 4.087, 15.99], [4.388, 4.452, 6.249], [8.841, 0.998, 16.383], [7.135, 4.186, 6.182], [2.37, 8.893, 13.879], [8.097, 5.47, 6.557], [7.478, 3.749, 12.996], [2.338, 1.19, 5.993], [6.207, 1.394, 9.979], [5.652, 2.505, 7.626], [5.722, 7.61, 9.767], [7.093, 6.757, 9.922], [8.696, 2.448, 15.683], [0.326, 8.301, 8.618], [7.254, 9.986, 12.392], [5.387, 7.601, 8.227], [7.51, 8.94, 7.16], [5.219, 3.107, 11.608], [5.178, 8.338, 12.663], [2.685, 3.723, 7.961], [7.8, 0.941, 7.75], [2.486, 7.313, 14.269], [9.202, 10.196, 5.605], [4.824, 1.758, 10.783], [0.176, 9.542, 5.936], [8.015, 7.045, 14.977], [9.549, 5.746, 5.856], [0.496, 1.739, 11.221], [7.907, 7.718, 13.526], [5.148, 8.707, 5.965], [6.307, 1.23, 8.398], [0.181, 9.492, 7.55], [10.257, 9.259, 10.642], [5.742, 5.602, 12.346], [9.409, 8.52, 9.442], [4.48, 6.955, 10.589], [7.314, 5.294, 9.267], [5.132, 10.328, 6.221], [9.588, 2.753, 14.345], [1.743, 5.409, 6.021], [5.978, 4.854, 8.463], [3.337, 6.534, 13.063], [0.517, 6.892, 7.828], [3.6, 1.921, 9.728], [4.656, 6.827, 12.2], [0.481, 6.482, 6.254], [0.49, 7.967, 5.468], [2.345, 2.781, 5.536], [3.814, 0.568, 5.676], [5.944, 9.117, 10.299], [1.201, 8.694, 9.958], [9.911, 2.767, 11.813], [2.765, 4.144, 6.391], [6.256, 7.944, 6.896], [7.384, 4.294, 10.528], [3.869, 9.093, 17.757], [8.501, 5.274, 8.133], [1.575, 1.384, 12.417], [6.557, 0.323, 5.558], [7.849, 10.387, 6.489], [5.795, 9.608, 11.828], [9.694, 8.687, 12.013], [1.267, 0.123, 5.364], [1.116, 2.413, 9.831], [5.297, 0.058, 7.847], [2.272, 2.344, 8.706], [1.971, 1.234, 7.577], [5.749, 4.013, 7.072], [7.004, 6.656, 6.277], [8.522, 9.147, 13.039], [9.445, 2.335, 23.099], [9.267, 7.621, 15.852], [6.6, 4.14, 19.885], [7.863, 4.179, 18.24], [9.333, 0.835, 19.392], [3.048, 4.083, 23.526], [1.605, 7.582, 22.004], [4.196, 5.832, 23.092], [-0.087, 5.885, 19.43], [4.001, 7.495, 19.639], [6.531, 7.53, 19.801], [9.444, 5.834, 23.108], [5.445, 5.833, 21.507], [5.487, 0.582, 23.473], [0.228, 2.28, 19.477], [6.803, 2.351, 17.951], [8.296, 7.585, 23.534], [1.389, 7.648, 19.798], [8.299, 0.591, 23.534], [1.3, 0.502, 19.919], [8.297, 4.082, 23.529], [4.194, 9.329, 23.098], [0.057, 9.37, 19.365], [0.195, 9.327, 21.522], [6.585, 0.59, 19.895], [2.479, 4.004, 17.9], [4.041, 4.006, 19.499], [0.238, 4.085, 23.472], [5.536, 4.649, 15.019], [9.182, 10.021, 14.166], [4.174, 0.398, 15.464], [2.723, 9.331, 21.71], [1.092, 6.602, 14.585], [8.211, 5.424, 14.937], [2.623, 7.588, 18.128], [7.975, 2.335, 21.71], [0.239, 0.584, 23.472], [6.861, 7.584, 22.0], [9.03, 5.827, 17.876], [3.047, 7.582, 23.524], [9.446, 9.333, 23.109], [5.129, 5.781, 19.461], [7.974, 9.336, 21.723], [2.719, 5.832, 21.709], [7.783, 0.5, 18.183], [0.202, 2.333, 21.516], [1.182, 5.955, 17.802], [1.262, 9.23, 17.616], [0.193, 5.837, 21.52], [2.726, 2.331, 21.715], [5.488, 4.089, 23.472], [5.221, 2.35, 19.35], [3.048, 0.58, 23.528], [5.151, 9.323, 19.355], [9.357, 3.937, 19.536], [1.38, 4.145, 19.753], [6.538, 9.461, 17.902], [6.862, 0.585, 22.006], [1.451, 0.758, 15.276], [7.973, 5.835, 21.719], [5.487, 7.579, 23.468], [5.114, 6.17, 16.119], [6.858, 4.085, 22.0], [2.913, 0.322, 13.927], [4.194, 2.332, 23.105], [6.361, 5.639, 17.777], [5.448, 2.339, 21.522], [3.386, 2.396, 14.034], [0.238, 7.584, 23.482], [5.448, 9.328, 21.515], [1.61, 4.082, 22.0], [1.611, 0.581, 22.001], [-0.092, 5.547, 16.025], [6.657, 7.397, 15.824], [2.89, 0.508, 17.342], [9.141, 9.429, 17.825], [4.964, 2.449, 15.423], [7.106, 4.275, 14.558], [-0.288, 9.741, 15.918], [8.943, 3.06, 12.917], [1.482, 2.217, 17.937], [3.458, 7.203, 15.6], [7.169, 2.79, 15.281], [7.862, 7.669, 18.05], [4.03, 2.675, 17.301], [4.739, 0.432, 11.87], [9.396, 7.643, 19.633], [4.138, 0.686, 19.182], [3.802, 5.808, 17.714], [9.219, 3.511, 16.792], [1.338, 2.774, 14.357]]}, "run_times": ["melt and quench of 2 cells with the learned potential PET-MAD, 64 runs (163 atoms): 2,660 to 5,688 s each on 4 vCPUs (AMD EPYC, Intel Xeon).", "r²SCAN relaxation, 128 runs (163 atoms): 134 to 571 s each on 16 vCPUs (AMD EPYC, Intel Xeon).", "HSE06 single point, 4 runs (163 atoms): 427 to 854 s each on 16 vCPUs (AMD EPYC, Intel Xeon)."]}